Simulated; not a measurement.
{"formula": "Gd2ZnO4", "space_group": "C2/m", "property": "Mössbauer parameters", "of": {"nucleus": "155Gd"}, "method": {"name": "r²SCAN", "program": "dft", "known_error": "In our tests its isomer shifts missed 17 measured ones by 0.02 mm/s on average, of a range of 0.7."}, "notes": ["The parameters are for atoms at rest. Velocities are for the γ ray of 86.5 keV. The coupling is eQVzz, for the ground level's tabulated quadrupole moment Q of +1270 mb (Stone, IAEA, INDC(NDS)-0833, 2021). A site's number counts its element's sites in the structure's order.", "The isomer shift is against a source in SmPd₃, from the density at the nucleus by a straight line that is fitted to the measured shifts of 17 sites. Thirteen of those sites are in closely related silicides, and none is in an oxide. In our tests on three metals, Vzz was 0.4 to 1.6 times the measured one.", "Spin–orbit coupling is left out, which can move the gradients at and beside Gd. In our tests it moved some heavy elements' by next to nothing, and Bi's in Bi₂Se₃ by over half.", "The gradients are those of the magnetic state, whose order, uneven filling of the orbitals or slight distortion can give a site a gradient or an asymmetry that the structure's symmetry forbids.", "Where the asymmetry is near 1, the signs and Vzz's axis say little.", "The remaining notes are on the crystal's structure and ground state.", "The gap in r²SCAN is typically 20 to 30% too narrow, by our tests.", "r²SCAN can choose the wrong magnetic order, or give one to a crystal that really has none."], "caution": "The crystal's structure or ground state is in some doubt; see the notes after the results.", "values": {"sites": {"Gd1": {"isomer_shift_mm_per_s": 0.49, "quadrupole_coupling_mm_per_s": 4.43, "Vzz_1e21_V_per_m2": 10.1, "asymmetry": 0.97}, "Gd2": {"isomer_shift_mm_per_s": 0.52, "quadrupole_coupling_mm_per_s": 7.2, "Vzz_1e21_V_per_m2": 16.4, "asymmetry": 0.36, "Vzz_axis": "at 63° to its shortest bond (to O)"}}, "mean_isomer_shift_mm_per_s": 0.51}, "structure": {"cell": {"a": 13.507, "b": 3.605, "c": 9.823, "beta": 120.53}, "sites": [["Gd", "4i", 0.1136, 0, 0.4515], ["Gd", "4i", 0.3444, 0, 0.1867], ["Zn", "4i", 0.3458, 0, 0.7865], ["O", "4i", 0.0796, 0, 0.6546], ["O", "4i", 0.2551, 0, 0.3655], ["O", "4i", 0.2966, 0, 0.9298], ["O", "4i", 0.4525, 0, 0.7212]], "relaxed_in": "r²SCAN", "starting_structure": "a guess, made by putting other elements into another crystal's structure, and relaxing or resizing it with learned potentials"}, "ground_state": {"method": "r²SCAN", "program": "dft", "energy_above_hull_meV_per_atom": 53, "magnetic_order": "antiferromagnetic", "kind_of_order_is_decided_in_this_method": false}, "notes_on_the_results": {"notes": ["At Gd1 the asymmetry is so near 1 that the quadrupole coupling and Vzz have no sign.", "No hyperfine field is given, since in our tests at Eu and Gd its contact part was 3 to 8 times the whole measured field.", "The remaining notes are on the crystal's structure and ground state.", "The magnetic order is undecided, since the lowest states are too close to rank with confidence."]}, "run_times": {"this_property": ["r²SCAN single point with electric field gradients (28 atoms, 100 k-points, spin-polarised): 61 s on 16 vCPUs (AMD EPYC)."]}}